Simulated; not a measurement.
{"formula": "Y2Ir3Ge", "space_group": "R-3m", "property": "Mössbauer parameters", "of": {"nucleus": "193Ir"}, "method": {"name": "r²SCAN", "program": "dft", "known_error": "These runs use's own PAW data, which differ from the ground state's."}, "notes": ["Spin–orbit coupling is left out, which can move the gradients at and beside Ir. In our tests it moved some heavy elements' by next to nothing, and Bi's in Bi₂Se₃ by over half.", "Where the asymmetry is near 1, the signs and Vzz's axis say little.", "The line was fitted to shifts from −2.26 to +0.26 mm/s, so one outside that range may be further off."], "structure": {"cell": {"a": 5.547, "c": 12.022}, "sites": [["Y", "6c", 0, 0, 0.3742], ["Ir", "9d", 0.5, 0, 0.5], ["Ge", "3a", 0, 0, 0]], "relaxed_in": "r²SCAN", "starting_structure": "a calculated one from the Alexandria database"}, "values": {"sites": {"Ir": {"isomer_shift_mm_per_s": 0.37, "quadrupole_splitting_mm_per_s": 3.83, "Vzz_1e21_V_per_m2": 22.1, "asymmetry": 0.88, "Vzz_axis": "along c"}}}, "ground_state": {"method": "r²SCAN", "program": "dft", "energy_above_hull_meV_per_atom": 52, "magnetic_order": "none"}, "notes_on_the_results": {"notes": ["The parameters are for atoms at rest. Velocities are for the γ ray of 73 keV. The splitting has the sign of eQVzz, for the ground level's tabulated quadrupole moment Q of +751 mb (Stone, IAEA, INDC(NDS)-0833, 2021).", "By Löwdin's projections in the DFT code, Ir's d orbitals hold 8.08 electrons, and dxy + dx²−y² − (dxz + dyz)/2 − dz² is −0.10, with z along the axis of Vzz. These counts move charge from anions to cations, so they compare only between sites with like neighbours, and to about 0.03 electron. A positive imbalance makes Vzz more positive, but uneven p orbitals, which aren't counted, often outweigh it.", "The isomer shift is against Ir metal, from the density at the nucleus by a straight line that is fitted to the measured shifts of 7 sites. So few sites make the known error itself unsure, and five of them are complex ions, which we calculated in salts of our own choice."]}, "run_times": {"this_property": ["r²SCAN single point with electric field gradients (6 atoms, 16×16×16 k-mesh): 85 s on 4 vCPUs (Intel Xeon).", "r²SCAN single point with electric field gradients on a coarser k-mesh as a check (6 atoms, 13×13×13 k-mesh): 33 s on 4 vCPUs (Intel Xeon).", "r²SCAN single point (6 atoms, 900 k-points): 29 s on 4 vCPUs (Intel Xeon).", "Together these used 9.8 vCPU-minutes."]}}